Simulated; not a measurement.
{"formula": "La3Sb2Te", "space_group": "Immm", "property": "plasma frequency and Fermi velocity", "method": {"name": "r²SCAN+rVV10", "program": "The DFT code and BoltzTraP2 26.3.1", "known_error": "In our tests on 28 metals, its plasma frequencies missed the measured ones by 13% in the median and were mostly too high, most of all in the magnets Fe and FeSn, at 1.7 and 2.6 times the measured."}, "notes": ["BoltzTraP2 interpolated the bands from 159 irreducible k-points. The sums over the Fermi surface are at 300 K, without spin–orbit coupling. The plasma frequency is Drude's, unscreened. All electrons are taken to have one mean free path λ, which isn't calculated. Correlations that make electrons heavier are left out."], "values": {"plasma_frequency_eV": 3.28, "rms_fermi_velocity_1e5_m_per_s": 6.39, "resistivity_times_mean_free_path_1e-16_ohm_m2": 29.9, "lowest_plasma_frequency_eV": 2.95, "highest_plasma_frequency_eV": 3.45, "resistivity_times_mean_free_path_along_best_axis_1e-16_ohm_m2": 27.1, "resistivity_times_mean_free_path_along_worst_axis_1e-16_ohm_m2": 36.4}, "structure": {"cell": {"a": 4.603, "b": 6.502, "c": 13.808}, "sites": [["La", "2a", 0, 0, 0], ["La", "4i", 0, 0, 0.3288], ["Sb", "4j", 0.5, 0, 0.1654], ["Te", "2d", 0.5, 0, 0.5]], "relaxed_in": "r²SCAN+rVV10", "starting_structure": "a calculated one from the Alexandria database"}, "ground_state": {"method": "r²SCAN+rVV10", "program": "dft", "energy_above_hull_meV_per_atom": 0, "magnetic_order": "none"}, "notes_on_the_results": {"notes": ["The plasma frequency is 3.45 eV along b, 3.42 along c and 2.95 along a, with a root mean square of 3.28. On their own k-mesh, these sums have 0.35 states per eV and atom at the Fermi level.", "The resistivity times λ is 27.1 × 10⁻¹⁶ Ω m² along b, 27.8 along c and 36.4 along a, with a harmonic mean of 29.9."]}, "run_times": {"this_property": ["r²SCAN+rVV10 single point with band energies (6 atoms, 240 k-points, bands at 66 k-points): 22 s on 4 vCPUs (AMD EPYC).", "r²SCAN+rVV10 single point with band energies, 2 runs (6 atoms, 240 k-points): 8 s (bands at 159 k-points) and 14 s (bands at 320 k-points) on 16 vCPUs (AMD EPYC).", "BoltzTraP2, band interpolation and Boltzmann transport, 2 runs (6 atoms, 3 bands): 4 s (66 irreducible k-points) and 4 s (159 irreducible k-points) on 4 vCPUs (AMD EPYC).", "Together these used 7.9 vCPU-minutes."]}}